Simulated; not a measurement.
{"formula": "Pd3Pt7Cu2", "space_group": "P2/m", "property": "orbital make-up of the electronic states", "method": {"name": "r²SCAN, with Löwdin's projections of the states", "program": "our DFT code", "known_error": "In our tests on 61 crystals, our DFT code and VASP agreed within 0.05 eV on a centre and 1 point on a share nine times in ten, but another choice of orbitals often changes a share by 10 to 60% of itself, and typically moves a centre by 0.1 eV, or by 0.3 for an early metal's d and 0.7 for a metal's p."}, "notes": ["Our DFT code projects the states on free atoms' orbitals, made orthogonal by Löwdin's method, and our own script averages over energy, so counts and shares are approximate.", "A shell's centre is the mean energy of the middle 80% of its filled states, over all its element's atoms, and its marks are the means around their 10% and 90% points. Its count includes its share of the bonds, so a formally empty shell has one too.", "Energies are from the Fermi level, and states are counted down to −12 eV. A shell may have gaps between its marks, so its centre is a mean and needn't be a level. Weight in a distant band can pull a mark far out, and the centre too.", "Densities of states are of both spins, and are converged to about 5%, except beside narrow peaks and in dips. Those at the Fermi level are averaged over about 0.1 eV, so beside a steep edge they take in its tail.", "The rest of the states lies in shells that aren't named, such as most elements' outer s, or in no orbital, as between the atoms. Most metals' empty p shells aren't projected on, so their neighbours' counts and shares take in part of that weight.", "These states are calculated without spin–orbit coupling, which would split Pt 5d."], "caution": "The crystal's structure or ground state is in some doubt; see the notes after the results.", "values": {"filled_shells": {"Pd 4d": {"electrons_per_atom": 9.3, "centre_eV": -2.66, "lower_mark_eV": -5.1, "upper_mark_eV": -0.6}, "Pt 5d": {"electrons_per_atom": 9.0, "centre_eV": -3.24, "lower_mark_eV": -5.7, "upper_mark_eV": -0.6}, "Cu 3d": {"electrons_per_atom": 9.7, "centre_eV": -2.14, "lower_mark_eV": -3.9, "upper_mark_eV": -0.9}}, "states_at_the_fermi_level_per_eV_per_atom": 1.27, "mean_states_per_eV_per_atom_in_ranges_from_the_fermi_level": {"−1.5 to 0 eV": 1.6, "−0.3 to 0 eV": 1.47, "0 to 0.3 eV": 1.0, "0 to 1.5 eV": 0.47}, "shares_at_the_fermi_level_percent": {"Pt 5d": 63, "Pd 4d": 26, "Cu 3d": 5, "the rest": 7}, "states_at_the_fermi_level_per_eV_per_atom_of_its_element": {"Pd 4d": 1.31, "Pt 5d": 1.36, "Cu 3d": 0.38}}, "structure": {"cell": {"a": 4.985, "b": 2.705, "c": 13.329, "beta": 95.97}, "sites": [["Pd", "1a", 0, 0, 0], ["Pd", "2n", 0.0432, 0.5, 0.661], ["Pt", "1e", 0.5, 0.5, 0], ["Pt", "2m", 0.2492, 0, 0.4935], ["Pt", "2m", 0.273, 0, 0.8295], ["Pt", "2n", 0.2301, 0.5, 0.1726], ["Cu", "2m", 0.4652, 0, 0.3294]], "relaxed_in": "r²SCAN", "starting_structure": "a calculated one from the Alexandria database"}, "ground_state": {"method": "r²SCAN", "program": "our DFT code", "energy_above_hull_meV_per_atom": 96, "magnetic_order": "antiferromagnetic", "kind_of_order_is_decided_in_this_method": false}, "notes_on_the_results": {"notes": ["Within 1.5 eV of the Fermi level the density of states, per eV and atom and averaged over about 0.1 eV, is highest (1.80) at −0.95 eV. Within 1.5 eV of the Fermi level it is lowest (0.29) at the upper end of that range.", "The remaining notes are on the crystal's structure and ground state.", "The magnetic order is undecided, since the lowest states are too close to rank with confidence. DFT often gives a metal weak moments that the real one lacks, so this one's may not be real.", "The moments vanish in a run with spin–orbit coupling, so the magnetic order that is given may exist only without it."]}, "run_times": {"this_property": ["Our DFT code, r²SCAN single point with density of states (24 atoms, 273 k-points, 936-point k-mesh for the density of states, spin-polarised): 5.4 min on 16 vCPUs (Intel Xeon)."]}}